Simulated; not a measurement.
{"formula": "Ag2CuP4O12", "space_group": "C2/c", "property": "surface energy and band edges", "of": {"face": "(0 0 1)", "termination": "Ag (out of AgPO2), with O at 0.96 Å, O at 1.57 Å, P at 2.37 Å, O at 2.52 Å, PO2 (out of AgPO2) at 2.74 Å, CuO2 at 3.33 Å and AgPO2 at 3.92 Å beneath it as cut"}, "method": {"name": "r²SCAN on a slab, with HSE06 for the band edges that are marked so", "program": "dft", "known_error": "Magnets with a gap are untested, and on ten faces of other crystals ionisation energies were on average 0.8 eV too low in r²SCAN and 0.4 eV off in HSE06, and up to 1.7 and 1.1 too low."}, "notes": ["The slab was started in the crystal's magnetic order, and no other was tried at the face.", "The moments are sizes, for each element's outermost atoms, however deep those lie. Each is within a sphere whose radius is about 0.4 of its atom's shortest bond, so a change in that bond at the face changes the value by that alone.", "The cut isn't flat, but goes round some atoms.", "The slab's atoms weren't shaken in DFT, so any distortion that orders the orbitals at the face may have been missed. In our tests with a U on six faces whose ions have a choice of orbitals, shaking lowered two surface energies, by 12 and 23%.", "The slab is bare and stoichiometric. A learned potential (PET-OMat) chose its cut and starting positions, from which r²SCAN relaxed it, with its middle held. A reconstruction may have been missed.", "The remaining notes are on the crystal's structure and ground state.", "r²SCAN can choose the wrong magnetic order, or give one to a crystal that really has none."], "caution": "The crystal's structure or ground state is in some doubt; see the notes after the results.", "values": {"surface_energy_J_per_m2": 0.33, "ionisation_energy_eV": 5.93, "electron_affinity_eV": 4.8, "ionisation_energy_hse06_eV": 6.87, "electron_affinity_hse06_eV": 3.47, "gap_at_face_eV": 1.13, "tensile_surface_stress_averaged_over_directions_N_per_m": 0.0, "outer_atoms_move_out_from_slab_middle_A": {"Ag": -0.76}, "moment_within_spheres_of_topmost_atoms_μB": {"Cu": 0.73}, "their_moment_within_spheres_in_the_crystal_μB": {"Cu": 0.74}}, "structure": {"cell": {"a": 9.554, "b": 13.109, "c": 7.804, "beta": 95.32}, "sites": [["Ag", "8f", 0.1652, 0.1564, 0.1791], ["Cu", "4e", 0, 0.6389, 0.25], ["P", "8f", 0.1061, 0.1479, 0.6261], ["P", "8f", 0.1331, 0.4251, 0.1703], ["O", "4e", 0, 0.3757, 0.25], ["O", "4e", 0, 0.9025, 0.25], ["O", "8f", 0.0586, 0.1234, 0.4444], ["O", "8f", 0.1117, 0.4626, 0.6446], ["O", "8f", 0.1298, 0.2579, 0.677], ["O", "8f", 0.165, 0.36, 0.0232], ["O", "8f", 0.2465, 0.0855, 0.673]], "relaxed_in": "r²SCAN", "starting_structure": "a calculated one from the Materials Project", "slab": {"atoms": 114, "thickness_A": 23.3, "surface_cell": {"a": 8.11, "b": 8.11, "gamma": 107.8}}}, "ground_state": {"method": "r²SCAN", "program": "dft", "energy_above_hull_meV_per_atom": 0, "magnetic_order": "ferromagnetic", "kind_of_order_is_decided_in_this_method": false}, "notes_on_the_results": {"notes": ["The cut breaks 9.6 Ag–O (2.43 to 2.44 Å) bonds per nm², besides 6.4 Ag–O (2.89 to 2.93 Å) and 3.2 Cu–O (2.53 Å) contacts, for the two new faces together.", "Another cut of this face gives 0.41 J/m².", "The remaining notes are on the crystal's structure and ground state.", "The magnetic order is undecided, since the lowest states are too close to rank with confidence.", "Without a U, the gap in r²SCAN of a compound with moments on an open d shell can be several times too narrow."]}, "run_times": {"this_property": ["The learned potential PET-OMat, first guess at the structure, which DFT may not use (38 atoms): 20 s on 4 vCPUs (AMD EPYC).", "The learned potential PET-OMat, screening and relaxations of candidate slabs, 5 runs: from 9 s (at most 96 atoms) to 18 min (at most 200 atoms, 9 faces) on 16 vCPUs (AMD EPYC), summing to 38 min.", "r²SCAN relaxation in a fixed cell, 10 runs (spin-polarised, cell with vacuum): from 93 s (76 atoms, 4 k-points, 8 steps) to 11 min (152 atoms, 9 k-points, 9 steps) on 16 vCPUs (Intel Xeon), summing to 40 min.", "r²SCAN single point, 16 runs (spin-polarised): from 14 s (38 atoms, 36 k-points) to 12 min (114 atoms, 30 k-points, cell with vacuum) on 16 vCPUs (Intel Xeon), summing to 38 min.", "r²SCAN single point with band energies, 5 runs (spin-polarised): from 22 s (38 atoms, 3×3×3 k-mesh, bands at 1 k-point) to 8.1 min (152 atoms, 9 k-points, bands at 14 k-points, cell with vacuum) on 16 vCPUs (Intel Xeon), summing to 22 min.", "HSE06 single point with band energies (38 atoms, 3×3×3 k-mesh, bands at 1 k-point, spin-polarised): 40 s on 32 vCPUs (AMD EPYC).", "HSE06 single point, 3 runs (76 atoms, spin-polarised, cell with vacuum): from 3.2 min (4 k-points) to 11 min (6 k-points) on 16 vCPUs (Intel Xeon), summing to 18 min.", "Together these used 42 vCPU-hours.", "These runs were for 5 cuts of its faces together."]}}